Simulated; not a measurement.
{"formula": "Mn4Co3", "space_group": "R-3", "property": "plasma frequency and Fermi velocity", "method": {"name": "r²SCAN", "program": "The DFT code and BoltzTraP2 26.3.1", "known_error": "In our tests on 28 metals, its plasma frequencies missed the measured ones by 13% in the median and were mostly too high, most of all in the magnets Fe and FeSn, at 1.7 and 2.6 times the measured."}, "notes": ["BoltzTraP2 interpolated the bands from 5748 irreducible k-points. The sums over the Fermi surface are at 300 K, without spin–orbit coupling. The plasma frequency is Drude's, unscreened. All electrons are taken to have one mean free path λ, which isn't calculated. Correlations that make electrons heavier are left out.", "These are the figures of the magnetic order that is given, and can change much with that order.", "The remaining notes are on the crystal's structure and ground state.", "r²SCAN puts the magnetic metals Cr, Fe and Co too low in energy beside many of their compounds, so one that has been made can seem unstable, most of all where that element is among its competing phases.", "r²SCAN can give a metal moments that are too large, or that the real one lacks, and can choose the wrong order.", "r²SCAN's large moments on Mn made several metals' volumes over 5% too large in our tests."], "values": {"plasma_frequency_eV": 2.79, "rms_fermi_velocity_1e5_m_per_s": 2.44, "resistivity_times_mean_free_path_1e-16_ohm_m2": 17.9, "lowest_plasma_frequency_eV": 2.62, "highest_plasma_frequency_eV": 3.08, "resistivity_times_mean_free_path_along_best_axis_1e-16_ohm_m2": 15.6, "resistivity_times_mean_free_path_along_worst_axis_1e-16_ohm_m2": 19.3, "spin_polarisation_of_current_percent": 71}, "structure": {"cell": {"a": 10.756, "c": 4.986}, "sites": [["Mn", "3a", 0, 0, 0], ["Mn", "3b", 0, 0, 0.5], ["Mn", "18f", 0.0493, 0.2446, 0.1713], ["Co", "18f", 0.0484, 0.2365, 0.6704]], "relaxed_in": "r²SCAN", "starting_structure": "a calculated one from the Alexandria database"}, "ground_state": {"method": "r²SCAN", "program": "dft", "energy_above_hull_meV_per_atom": 49, "magnetic_order": "ferrimagnetic"}, "notes_on_the_results": {"notes": ["The plasma frequency is 2.62 eV in the ab plane and 3.08 along c, with a root mean square of 2.79.", "The resistivity times λ is 19.3 × 10⁻¹⁶ Ω m² in the ab plane and 15.6 along c, with a harmonic mean of 17.9.", "The mean plasma frequency is 2.57 eV for the majority spin and 1.06 eV for the minority spin, which add in squares. In these sums the two spins have 0.55 and 0.04 states per eV and atom, with root-mean-square velocities of 2.35 and 3.40 × 10⁵ m/s. With one relaxation time, the current's spin polarisation is 71%, in favour of the majority spin."]}, "run_times": {"this_property": ["r²SCAN single point with band energies, 39 runs (14 atoms, 640 k-points, spin-polarised): from 31 s (bands at 86 k-points) to 57 s (bands at 265 k-points) on 16 vCPUs (AMD EPYC), summing to 29 min.", "BoltzTraP2, band interpolation and Boltzmann transport, 4 runs (14 atoms, 17 bands): from 6 s (623 irreducible k-points) to 25 s (1,853 irreducible k-points) on 4 vCPUs (AMD EPYC), summing to 45 s.", "BoltzTraP2, band interpolation and Boltzmann transport (14 atoms, 17 bands, 5,748 irreducible k-points): 2.1 min on 32 vCPUs (AMD EPYC).", "Together these used 8.8 vCPU-hours."]}}